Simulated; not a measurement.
{"formula": "Ca6CrN5", "space_group": "P6_3/mcm", "property": "relaxed structure and formation energy", "method": {"name": "r²SCAN", "program": "dft", "known_error": "On compounds other than oxides and halides in our tests, it missed measured formation enthalpies by 0.06 eV per atom and volumes by 1.6% on average. Its competing phases and elements may have used any of our builds. Put on one zero, their energies agreed within 0.13 meV per atom in nine of ten, but about one magnetic run in fifty ended in another state."}, "notes": ["A learned potential took the relaxation's first steps, and DFT finished it. No distortion of lower symmetry was looked for, except any that an order of spins or orbitals brings, so the crystal may be unstable against one.", "The hull is built from a list of measured and predicted phases of these elements, in the same method. Most of those were relaxed by a learned potential and then loosely by DFT, which in a few left the potential's cell as it was.", "In our tests the cohesive energies of 22 transition metals missed by 0.4 eV per atom on average, and a compound carries its elements' errors in proportion.", "A label such as N1 counts that element's sites, in the structure's order.", "The formation energy is relative to fcc Ca, antiferromagnetic bcc Cr and N₂ molecules.", "Our list of phases has no other structure of this formula, so none was compared.", "Its gap is called direct or indirect in the zone of the magnetic cell, which is twice as large as the crystal's primitive cell and folds its bands.", "r²SCAN can choose the wrong magnetic order, or give one to a crystal that really has none."], "caution": "Some of these results are doubtful; see the notes after them.", "values": {"formation_energy_eV_per_atom": -1.028, "energy_above_hull_meV_per_atom": 18, "cohesive_energy_eV_per_atom": 4.36, "band_gap_eV": 0.79, "gap_is_direct": false, "least_direct_gap_eV": 0.82, "density_g_per_cm3": 2.93, "volume_Å3_per_atom": 17.11, "magnetic_order": "antiferromagnetic", "kind_of_order_is_decided_in_this_method": true, "net_moment_μB_per_formula_unit": 0.0, "dimensions_of_bonding": 3, "is_polar": false, "nearest_neighbours_Å": {"Cr–N": 1.78, "Ca–N": 2.4}, "neighbours": {"Ca": "5 N (2 at 2.40, 1 at 2.54 and 2 at 2.73 Å) [CaN₅ square pyramid]", "Cr": "3 N at 1.78 Å [CrN₃ trigonal plane]", "N1": "6 Ca at 2.40 Å", "N2": "1 Cr at 1.78 Å and 6 Ca (2 at 2.54 and 4 at 2.73 Å)"}, "shortest_distances_of_other_pairs_Å": {"Ca–Cr": 2.95, "Ca–Ca": 3.17}, "lowest_mixture_of_other_formulas": [{"formula": "Ca2N", "space_group": "R-3m", "share_of_atoms": 0.375, "formation_energy_eV_per_atom": -0.897, "structure_is_from": "the Materials Project"}, {"formula": "Ca3CrN4", "space_group": "Pbca", "share_of_atoms": 0.333, "formation_energy_eV_per_atom": -1.176, "structure_is_by_analogy": true}, {"formula": "Ca3CrN3", "space_group": "Cmcm", "share_of_atoms": 0.292, "formation_energy_eV_per_atom": -1.089, "structure_is_from": "the Materials Project"}], "energy_above_that_mixture_meV_per_atom": 18}, "structure": {"cell": {"a": 6.223, "c": 12.244}, "sites": [["Ca", "12k", 0.3975, 0, 0.1186], ["Cr", "2a", 0, 0, 0.25], ["N", "4d", "1/3", "2/3", 0], ["N", "6g", 0.7142, 0, 0.25]], "relaxed_in": "r²SCAN", "before_relaxation": {"source": "a guess, made by putting other elements into another crystal's structure, and relaxing or resizing it with learned potentials", "space_group": "P6_3/mcm", "cell": {"a": 6.223, "c": 12.266}, "sites": [["Ca", "12k", 0.3945, 0, 0.1184], ["Cr", "2a", 0, 0, 0.25], ["N", "4d", "1/3", "2/3", 0], ["N", "6g", 0.7173, 0, 0.25]]}}, "notes_on_the_results": {"notes": ["Through its 5 N, Ca shares a face with 1 Ca, edges with 5 Ca and 1 Cr, and corners with 12 Ca (Ca–N–Ca 103 to 163°) and 1 Cr. Through its 3 N, Cr shares edges with 6 Ca, and corners with 6 Ca.", "The relaxed crystal is itself among the listed phases, one built by analogy with a form of Ca₆MnN₅.", "A distortion to a lower symmetry strains the crystal by up to 0.6% and shifts atoms by up to 0.09 Å, which is averaged out in the structure that is given. Before that averaging, Cr has 3 N (2 at 1.75 and 1 at 1.84 Å).", "Without a U, the gap in r²SCAN of a compound with moments on an open d shell can be several times too narrow."]}, "run_times": {"relaxation_and_ground_state": ["The learned potential PET-OMat, first guess at the structure, which DFT may not use (24 atoms): 9 s on 4 vCPUs (Intel Xeon).", "r²SCAN single point, 2 runs (24 atoms, spin-polarised): 40 s (75 k-points, light settings) and 43 s (32 k-points) on 4 vCPUs (AMD EPYC).", "r²SCAN single point, 9 runs (spin-polarised): from 22 s (24 atoms, 108 k-points, light settings) to 5.8 min (48 atoms, 72 k-points, light settings) on 16 vCPUs (AMD EPYC), summing to 14 min.", "r²SCAN relaxation (24 atoms, 108 k-points, spin-polarised, 7 steps): 1.9 min on 16 vCPUs (AMD EPYC).", "r²SCAN single point, 18 runs: from 12 s (24 atoms, 196 k-points, light settings) to 68 s (48 atoms, 96 k-points, spin-polarised, light settings) on 16 vCPUs, summing to 9.9 min.", "r²SCAN relaxation, 2 runs (spin-polarised): 32 s (24 atoms, 48 k-points, 10 steps) and 45 s (48 atoms, 24 k-points, 6 steps) on 16 vCPUs (AMD EPYC).", "r²SCAN single point with band energies, 2 runs (48 atoms, 54 k-points, spin-polarised): 79 s (bands at 15 k-points) and 2.4 min (bands at 75 k-points) on 16 vCPUs (AMD EPYC).", "Together these used 8.2 vCPU-hours."]}}